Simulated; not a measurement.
{"formula": "Ce2TaIr4Si3", "space_group": "P-4m2", "property": "magnetic ground state among collinear orders", "method": {"name": "r²SCAN", "program": "dft", "known_error": "On compounds of Ce, Yb and the actinides in our tests, it told rightly whether a magnet has a net moment or is an antiferromagnet in 29 of 41, and gave moments to 30 of 43 that have no magnetic order. Its competing phases and elements may have used any of our builds. Put on one zero, their energies agreed within 0.13 meV per atom in nine of ten, but about one magnetic run in fifty ended in another state."}, "notes": ["The moments are spins alone, and a site's is that within a sphere whose radius is about 0.4 of its atom's shortest bond.", "The values with spin–orbit coupling rest on a further run, with no atom moved and the spins started along c. All the others leave it out. A small change in Ce's spin doesn't show that the coupling matters little.", "r²SCAN leaves the 4f electron of trivalent Ce at the Fermi level, which can make an insulator a metal. A partly filled 4f shell has several states in r²SCAN, and a calculation can end in one that is up to 0.1 eV per atom above the lowest.", "r²SCAN can give a metal moments that are too large, or that the real one lacks, and can choose the wrong order.", "The moment on Ce is the spin alone, without the orbital moment, which opposes the spin and is usually larger."], "caution": "Some of these results are doubtful; see the notes after them.", "values": {"magnetic_order": "antiferromagnetic", "kind_of_order_is_decided_in_this_method": false, "net_moment_μB_per_formula_unit": 0.0, "site_moments_μB": {"Ce": [0.68, -0.68]}, "with_spin_orbit": {"sizes_of_spin_moments_μB": {"Ce": 0.62}}, "without_it_on_the_same_k_points": {"sizes_of_spin_moments_μB": {"Ce": 0.68}}, "list_of_orders": [{"order": "the ground state's order (spins opposed in none of the Ce–Ce pairs at 4.15 Å, none at 5.79 Å and all at 6.05 Å)", "energy_meV_per_magnetic_atom": -1.2}, {"order": "parallel spins", "energy_meV_per_magnetic_atom": 0}, {"order": "spins opposed in 1/4 of the Ce–Ce pairs at 4.15 Å, 1/4 at 5.79 Å and 1/4 at 6.05 Å", "energy_meV_per_magnetic_atom": 7.7}, {"order": "spins opposed in none of the Ce–Ce pairs at 4.15 Å, all at 5.79 Å and all at 6.05 Å", "energy_meV_per_magnetic_atom": 12.8}, {"order": "spins opposed in all of the Ce–Ce pairs at 4.15 Å, half at 5.79 Å and half at 6.05 Å", "energy_meV_per_magnetic_atom": 13.6}]}, "structure": {"cell": {"a": 4.151, "c": 10.288}, "sites": [["Ce", "2g", 0, 0.5, 0.2573], ["Ta", "1a", 0, 0, 0], ["Ir", "1c", 0.5, 0.5, 0.5], ["Ir", "1d", 0, 0, 0.5], ["Ir", "2g", 0, 0.5, 0.8589], ["Si", "1b", 0.5, 0.5, 0], ["Si", "2g", 0, 0.5, 0.6246]], "relaxed_in": "r²SCAN", "starting_structure": "a calculated one from the Alexandria database"}, "ground_state": {"method": "r²SCAN", "program": "dft", "energy_above_hull_meV_per_atom": 0}, "notes_on_the_results": {"notes": ["By their coarse meshes of k-points, the list's energies can be several meV off.", "The magnetic order is undecided, since the lowest states are too close to rank with confidence. One of them has a net moment of 1.8 μB per formula unit, and the values are for another. Spins are parallel out to 5.87 Å, and opposed in all of the Ce–Ce pairs at 6.05 Å and in none at 8.25 Å. The spins form (001) layers 5.0 to 5.3 Å apart, two up and two down.", "This is the lowest state found from ten collinear starts. The list's distances and energies, per Ce, are from rougher runs with fewer k-points, on the structure relaxed from parallel spins. With the full k-points, and relaxed only where that promised a gain, this state lies 0.7 meV per Ce below parallel spins. Relaxing this order promised next to no gain, so its structure is the one to which the parallel start relaxed. The list leaves out further states, from +13.4 up."]}}